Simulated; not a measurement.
{"formula": "Nb2RhAu2", "space_group": "Immm", "property": "plasma frequency and Fermi velocity", "method": {"name": "r²SCAN", "program": "The DFT code and BoltzTraP2 26.3.1", "known_error": "In our tests on 28 metals, its plasma frequencies missed the measured ones by 13% in the median and were mostly too high, most of all in the magnets Fe and FeSn, at 1.7 and 2.6 times the measured."}, "notes": ["BoltzTraP2 interpolated the bands from 1876 irreducible k-points. The sums over the Fermi surface are at 300 K, without spin–orbit coupling. The plasma frequency is Drude's, unscreened. All electrons are taken to have one mean free path λ, which isn't calculated. Correlations that make electrons heavier are left out."], "structure": {"cell": {"a": 2.864, "b": 4.034, "c": 14.374}, "sites": [["Nb", "4i", 0, 0, 0.4058], ["Rh", "2a", 0, 0, 0], ["Au", "4i", 0, 0, 0.1975]], "relaxed_in": "r²SCAN", "starting_structure": "a calculated one from the Alexandria database"}, "values": {"plasma_frequency_eV": 4.79, "rms_fermi_velocity_1e5_m_per_s": 4.95, "resistivity_times_mean_free_path_1e-16_ohm_m2": 11.3, "lowest_plasma_frequency_eV": 3.24, "highest_plasma_frequency_eV": 6.17, "resistivity_times_mean_free_path_along_best_axis_1e-16_ohm_m2": 6.61, "resistivity_times_mean_free_path_along_worst_axis_1e-16_ohm_m2": 22.7}, "ground_state": {"method": "r²SCAN", "program": "dft", "energy_above_hull_meV_per_atom": 24, "magnetic_order": "none"}, "notes_on_the_results": {"notes": ["The plasma frequency is 6.17 eV along a, 4.49 along b and 3.24 along c, with a root mean square of 4.79. On their own k-mesh, these sums have 0.59 states per eV and atom at the Fermi level.", "The resistivity times λ is 6.61 × 10⁻¹⁶ Ω m² along a, 14.4 along b and 22.7 along c, with a harmonic mean of 11.3.", "The remaining notes are on the crystal's structure and ground state.", "The crystal's relaxation began in space group C2/m with 5 atoms in the primitive cell, and ended within 0.03 Å of the higher symmetry of space group Immm."]}, "run_times": {"this_property": ["r²SCAN single point with band energies, 3 runs (5 atoms, 528 k-points): from 18 s (bands at 268 k-points) to 22 s (bands at 320 k-points) on 4 vCPUs (AMD EPYC), summing to 61 s.", "r²SCAN single point with band energies, 2 runs (5 atoms, 528 k-points): 11 s (bands at 682 k-points) and 15 s (bands at 1,876 k-points) on 16 vCPUs (AMD EPYC).", "BoltzTraP2, band interpolation and Boltzmann transport, 3 runs (5 atoms): from 10 s (5 bands, 268 irreducible k-points) to 29 s (6 bands, 1,876 irreducible k-points) on 4 vCPUs (AMD EPYC), summing to 52 s.", "Together these used 14 vCPU-minutes."]}}